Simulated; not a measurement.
{"formula": "AgCu6VMo5O24", "space_group": "P1", "property": "magnetic ground state among collinear orders", "method": {"name": "r²SCAN+U (U = 3 eV on Cu, 1 eV on V and 2.7 eV on Mo)", "program": "dft", "known_error": "It can choose the wrong order, or give one to a crystal that really has none, and on three antiferromagnets of divalent Cu in our tests, r²SCAN with a U made the strongest coupling 1.3 to 1.9 times the measured one. Its competing phases and elements may have used any of our builds. Put on one zero, their energies agreed within 0.13 meV per atom in nine of ten, but about one magnetic run in fifty ended in another state."}, "notes": ["The moments are spins alone, and a site's is that within a sphere whose radius is about 0.4 of its atom's shortest bond.", "A label such as Cu1 counts that element's sites, in the structure's order.", "In our tests on ten oxides and oxychlorides of divalent Cu, the gap in r²SCAN with a U missed measured ones by 0.4 eV on average, and was from 1.0 too narrow to 0.4 too wide.", "Where Cu is beyond divalent, the gap and the moments can be false: r²SCAN with a U gave both to LaCuO₃, whose films are paramagnetic metals (Wang et al., arXiv:2504.07369, 2025)."], "caution": "Some of these results are doubtful; see the notes after them.", "structure": {"cell": {"a": 6.76, "b": 8.482, "c": 9.853, "alpha": 102.54, "beta": 103.62, "gamma": 101.24}, "sites": [["Ag", "1a", 0.0184, 0.001, 0.0155], ["Cu", "1a", 0.0603, 0.7168, 0.5341], ["Cu", "1a", 0.2613, 0.7821, 0.2894], ["Cu", "1a", 0.3779, 0.4595, 0.1092], ["Cu", "1a", 0.6249, 0.5512, 0.9054], ["Cu", "1a", 0.7631, 0.2497, 0.7514], ["Cu", "1a", 0.9632, 0.3163, 0.5113], ["V", "1a", 0.1166, 0.5995, 0.8518], ["Mo", "1a", 0.2418, 0.1761, 0.7797], ["Mo", "1a", 0.4139, 0.2418, 0.3966], ["Mo", "1a", 0.6037, 0.7894, 0.6356], ["Mo", "1a", 0.7787, 0.8518, 0.2583], ["Mo", "1a", 0.8995, 0.4192, 0.1748], ["O", "1a", 0.0191, 0.251, 0.6921], ["O", "1a", 0.0936, 0.5911, 0.6743], ["O", "1a", 0.1463, 0.5429, 0.1679], ["O", "1a", 0.1586, 0.7916, 0.9459], ["O", "1a", 0.1916, 0.9679, 0.6925], ["O", "1a", 0.244, 0.1935, 0.9607], ["O", "1a", 0.2439, 0.3029, 0.4956], ["O", "1a", 0.3203, 0.0233, 0.313], ["O", "1a", 0.3356, 0.5214, 0.9273], ["O", "1a", 0.3457, 0.7346, 0.5097], ["O", "1a", 0.4183, 0.3513, 0.2639], ["O", "1a", 0.4977, 0.2743, 0.7759], ["O", "1a", 0.5208, 0.7537, 0.2587], ["O", "1a", 0.5996, 0.6808, 0.7671], ["O", "1a", 0.6695, 0.2918, 0.5216], ["O", "1a", 0.6754, 0.4921, 0.0963], ["O", "1a", 0.6919, 0.0075, 0.7188], ["O", "1a", 0.7773, 0.7312, 0.5381], ["O", "1a", 0.7768, 0.8335, 0.0785], ["O", "1a", 0.8363, 0.0604, 0.3474], ["O", "1a", 0.8648, 0.2181, 0.0758], ["O", "1a", 0.8753, 0.4844, 0.8674], ["O", "1a", 0.9138, 0.4207, 0.3553], ["O", "1a", 0.9953, 0.763, 0.3387]], "relaxed_in": "r²SCAN+U (U = 3 eV on Cu, 1 eV on V and 2.7 eV on Mo)", "starting_structure": "a calculated one from the Materials Project"}, "values": {"magnetic_order": "ferrimagnetic", "kind_of_order_is_decided_in_this_method": false, "net_moment_μB_per_formula_unit": 2.0, "magnetisation_T": 0.045, "site_moments_μB": {"Cu1": 0.73, "Cu2": -0.72, "Cu3": 0.73, "Cu4": 0.73, "Cu5": -0.71, "Cu6": 0.75, "O2": 0.06, "O7": 0.04, "O8": -0.03, "O9": 0.12, "O10": 0.03, "O11": 0.05, "O12": -0.04, "O13": -0.05, "O14": 0.05, "O15": 0.03, "O16": 0.07, "O17": -0.03, "O18": 0.04, "O23": 0.04}, "list_of_orders": [{"order": "spins opposed in none of the Cu3–Cu4 pairs at 3.03 Å, all of the Cu5–Cu6 pairs at 3.09 Å, all of the Cu4–Cu5 pairs at 3.10 Å, none of the Cu2–Cu3 pairs at 3.26 Å and none of the Cu2–Cu5 pairs at 5.25 Å", "energy_meV_per_magnetic_atom": -0.9}, {"order": "spins opposed in none of the Cu3–Cu4 pairs at 3.03 Å, all of the Cu5–Cu6 pairs at 3.09 Å, all of the Cu4–Cu5 pairs at 3.10 Å, none of the Cu2–Cu3 pairs at 3.26 Å and all of the Cu2–Cu5 pairs at 5.25 Å", "energy_meV_per_magnetic_atom": -0.8}, {"order": "spins opposed in none of the Cu3–Cu4 pairs at 3.03 Å, none of the Cu5–Cu6 pairs at 3.09 Å, all of the Cu4–Cu5 pairs at 3.10 Å, none of the Cu2–Cu3 pairs at 3.26 Å and none of the Cu2–Cu5 pairs at 5.25 Å", "energy_meV_per_magnetic_atom": -0.7}, {"order": "spins opposed in all of the Cu3–Cu4 pairs at 3.03 Å, all of the Cu5–Cu6 pairs at 3.09 Å, all of the Cu4–Cu5 pairs at 3.10 Å, all of the Cu2–Cu3 pairs at 3.26 Å and all of the Cu2–Cu5 pairs at 5.25 Å", "energy_meV_per_magnetic_atom": -0.7}, {"order": "the ground state's order (spins opposed in none of the Cu3–Cu4 pairs at 3.03 Å, all of the Cu5–Cu6 pairs at 3.09 Å, all of the Cu4–Cu5 pairs at 3.10 Å, all of the Cu2–Cu3 pairs at 3.26 Å and none of the Cu2–Cu5 pairs at 5.25 Å)", "energy_meV_per_magnetic_atom": -0.7}, {"order": "parallel spins", "energy_meV_per_magnetic_atom": 0}]}, "ground_state": {"method": "r²SCAN+U", "program": "dft", "energy_above_hull_meV_per_atom": 12}, "notes_on_the_results": {"notes": ["By their coarse meshes of k-points, the list's energies can be several meV off.", "The lowest orders that were compared lie within 1 meV per magnetic atom of each other, so in this method the crystal would order only below about 10 K, if at all, unless other pairs of spins couple more strongly.", "The magnetic order is undecided, since the lowest states are too close to rank with confidence. One of them has opposed spins and no net moment, and the values are for another. Spins are parallel out to 3.03 Å, and opposed in all of the Cu5–Cu6 pairs at 3.09 Å and in all of the Cu4–Cu5 pairs at 3.10 Å.", "No state is clearly lower than this one, of those found from 49 collinear starts. The list's distances and energies, per Cu, are from rougher runs with fewer k-points, on the structure relaxed from parallel spins. With the full k-points, and relaxed only where that promised a gain, this state lies 0.7 meV per Cu below parallel spins. Relaxing this order promised next to no gain, so its structure is the one to which the parallel start relaxed. In the rougher runs, an opposed order at −0.6 meV per Cu has a gap in r²SCAN+U that is 0.12 eV wider than parallel spins'. The list leaves out further states, from −0.7 up.", "The electrons with a U may settle in several states, and this is the lowest that a search found in this cell."]}}